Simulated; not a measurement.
{"formula": "GaAs", "space_group": "P6_3mc", "property": "Seebeck coefficient against doping and temperature", "of": {"carriers": "holes"}, "method": {"name": "Boltzmann equation at a constant relaxation time, on r²SCAN's bands with spin–orbit coupling", "program": "The DFT code and BoltzTraP2 26.3.1", "known_error": "In our tests on 18 doped crystals with gaps under 1 eV in r²SCAN, it missed 76 measured coefficients by 24 μV/K in the median, and nine in ten by under 100."}, "notes": ["BoltzTraP2 interpolated the bands from 128 k-points that symmetry leaves distinct, and misses further points near the edges by about 2 meV.", "Each mass is that of one parabolic band with as many holes and the same conductivity or Seebeck coefficient.", "The values without an axis are for grains of all orientations side by side.", "While one sign of carrier conducts, the coefficient depends on how the relaxation time changes with energy, and not on its length. The second set of values has scattering in proportion to the density of states, which in doped crystals missed measurements by more, nearly always falling short, and sometimes had the wrong sign.", "Doping only moves the Fermi level in the static crystal's bands, which is crude at 10²¹ per cm³. Phonon drag and polarons are left out, and whether the crystal can be so doped or so heated isn't calculated."], "caution": "Some of these results are doubtful; see the notes after them.", "values": {"net_doping_per_cm3": [1e+18, 1e+19, 1e+20, 1e+21], "seebeck_coefficient_microvolt_per_K": {"300 K": [365, 197, 93, 33], "600 K": [513, 322, 162, 64], "900 K": [551, 396, 216, 93]}, "seebeck_coefficient_with_scattering_by_density_of_states_microvolt_per_K": {"300 K": [257, 92, 50, 13], "600 K": [395, 210, 90, 26], "900 K": [213, 284, 131, 41]}, "seebeck_coefficient_by_axis_microvolt_per_K": {"a": {"300 K": [353, 186, 90, 31], "600 K": [503, 313, 158, 61], "900 K": [544, 389, 212, 89]}, "c": {"300 K": [427, 246, 100, 37], "600 K": [546, 351, 171, 70], "900 K": [571, 415, 228, 100]}}, "conductivity_over_relaxation_time_1e18_per_ohm_m_s": {"300 K": [0.068, 0.58, 4.5, 39], "600 K": [0.05, 0.49, 4.5, 39], "900 K": [0.047, 0.45, 4.3, 39]}, "conductivity_over_relaxation_time_by_axis_1e18_per_ohm_m_s": {"a": {"300 K": [0.086, 0.71, 4.9, 40], "600 K": [0.058, 0.56, 4.9, 40], "900 K": [0.052, 0.5, 4.7, 40]}, "c": {"300 K": [0.032, 0.33, 3.7, 35], "600 K": [0.035, 0.35, 3.7, 36], "900 K": [0.037, 0.36, 3.6, 36]}}, "undoped_seebeck_coefficient_microvolt_per_K": {"600 K": -590, "900 K": -421}, "undoped_seebeck_coefficient_with_scattering_by_density_of_states_microvolt_per_K": {"600 K": -708, "900 K": -474}, "undoped_seebeck_coefficient_by_axis_microvolt_per_K": {"a": {"600 K": -582, "900 K": -424}, "c": {"600 K": -608, "900 K": -413}}, "undoped_conductivity_over_relaxation_time_1e18_per_ohm_m_s": {"600 K": 0.00058, "900 K": 0.02}, "undoped_conductivity_over_relaxation_time_by_axis_1e18_per_ohm_m_s": {"a": {"600 K": 0.00062, "900 K": 0.022}, "c": {"600 K": 0.0005, "900 K": 0.016}}, "undoped_carriers_of_each_sign_per_cm3": {"600 K": 1700000000000000.0, "900 K": 7.8e+16}, "fermi_level_below_the_valence_band_top_eV": {"300 K": [-0.04, 0.03, 0.14, 0.46], "600 K": [-0.16, -0.04, 0.12, 0.45], "900 K": [-0.31, -0.13, 0.08, 0.43]}, "conductivity_mass_in_electron_masses": {"300 K": [0.42, 0.49, 0.62, 0.73], "600 K": [0.56, 0.57, 0.63, 0.73], "900 K": [0.62, 0.62, 0.65, 0.73]}, "seebeck_mass_in_electron_masses": {"300 K": [0.37, 0.43, 0.71, 1.1], "600 K": [0.58, 0.61, 0.73, 1.1], "900 K": [0.71, 0.72, 0.79, 1.1]}, "highest_power_factor_over_relaxation_time_1e10_W_per_m_K2_s": {"300 K": 4.2, "600 K": 16, "900 K": 33}, "doping_at_that_power_factor_per_cm3": {"300 K": 1e+21, "600 K": 1e+21, "900 K": 1e+21}, "seebeck_coefficient_at_that_power_factor_microvolt_per_K": {"300 K": 33, "600 K": 64, "900 K": 93}, "with_a_coefficient_of_at_least_100_microvolt_per_K": {"highest_power_factor_over_relaxation_time_1e10_W_per_m_K2_s": {"300 K": 3.8, "600 K": 13, "900 K": 32}, "doping_at_that_power_factor_per_cm3": {"300 K": 8e+19, "600 K": 3e+20, "900 K": 8e+20}, "seebeck_coefficient_at_that_power_factor_microvolt_per_K": {"300 K": 101, "600 K": 101, "900 K": 101}}, "gap_of_these_bands_eV": 0.86}, "structure": {"cell": {"a": 3.994, "c": 6.587}, "sites": [["Ga", "2b", "1/3", "2/3", 0], ["As", "2b", "1/3", "2/3", 0.3739]], "relaxed_in": "r²SCAN", "starting_structure": "a calculated one from the Open Quantum Materials Database"}, "ground_state": {"method": "r²SCAN", "program": "dft", "energy_above_hull_meV_per_atom": 11, "magnetic_order": "none"}, "notes_on_the_results": {"notes": ["The undoped crystal's own electrons and holes change the coefficient by 10 μV/K or more up to 10¹⁸ per cm³ at 900 K, and the second set's often at heavier doping and lower temperature too. Those values hang on the gap, and on giving electrons and holes the same relaxation time. r²SCAN usually makes a gap too narrow. HSE06 gives these bands a gap of 1.23 eV.", "The bands have a gap of 0.86 eV, against a gap of 0.97 eV without spin–orbit coupling.", "Within 0.3 eV of their top, the valence bands have maxima at Γ (one valley) and at Γ (one valley, 0.10 eV lower).", "The undoped values hang on the gap, and the coefficient above all on the assumption that electrons and holes have the same relaxation time. At 600 and 900 K they hold only for a perfect crystal, since a real one's defects can outnumber so few carriers. At 300 K the gap is too wide for the sums to give them.", "The highest power factor is sought among the dopings of 10¹⁷ to 10²¹ per cm³ that give the coefficient the carriers' own sign, and leave the Fermi level within 0.5 eV of the gap. At 300, 600 and 900 K it is still rising at one of those limits. At 300, 600 and 900 K its coefficient is under 100 μV/K in size, so the carriers' own conduction of heat would leave a poor thermoelectric.", "The remaining notes are on the crystal's structure and ground state.", "The crystal lies 11 meV per atom above another structure of this formula, a measured one (COD 9008845) in space group F-43m.", "At its size, the gap in r²SCAN is typically 20 to 40% too narrow, by our tests, and can be under half the real one."]}, "run_times": {"this_property": ["r²SCAN+SOC single point with band energies, 4 runs (4 atoms, 320 k-points): from 16 s (bands at 56 k-points) to 32 s (bands at 75 k-points) on 4 vCPUs, summing to 81 s.", "BoltzTraP2, band interpolation and Boltzmann transport (4 atoms, 12 bands, 128 irreducible k-points): 19 s on 4 vCPUs (AMD EPYC).", "BoltzTraP2, band interpolation and search for valleys (4 atoms, 12 bands, 128 irreducible k-points): 25 s on 4 vCPUs (AMD EPYC).", "Together these used 8.3 vCPU-minutes."]}}